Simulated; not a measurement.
{"formula": "Bi2Te3", "space_group": "C2/m", "property": "electric field gradients and quadrupole couplings", "method": {"name": "r²SCAN+rVV10", "program": "dft", "known_error": "In our tests on 74 crystals, 83 quadrupole couplings of various elements lay typically 10% from the measured ones, and within 25% four times in five, though small ones can be far off."}, "notes": ["The gradients are for atoms at rest. Vzz is the tensor's principal value of largest size. A coupling is the size of eQVzz/h, for the isotope's tabulated quadrupole moment Q (Stone, IAEA, INDC(NDS)-0833, 2021, and for Bi arXiv:2503.19488). A site's number counts its element's sites in the structure's order. The gradients are calculated with harder PAW data than usual, which can change the gradients at elements other than Bi by about a tenth.", "Spin–orbit coupling is left out, which can move the gradients at and beside Bi and Te. In our tests it moved some heavy elements' by next to nothing, and Bi's in Bi₂Se₃ by over half.", "The remaining notes are on the crystal's structure and ground state.", "A crystal with this formula and space group has been made, but this one began from another, predicted structure, and needn't have the same arrangement of atoms.", "The ground state's two gaps alone don't show whether spin–orbit coupling has inverted the bands.", "Without spin–orbit coupling, the gap in r²SCAN+rVV10 of a compound of Pb, Bi or Po can be far wider than the real one, as it is in PbTe and Bi₂Te₃.", "With spin–orbit coupling a gap in r²SCAN+rVV10 is usually too narrow, unless the bands are inverted, so it needn't be nearer the real one than the gap without."], "structure": {"cell": {"a": 15.362, "b": 4.373, "c": 10.594, "beta": 95.57}, "sites": [["Bi", "4i", 0.1173, 0, 0.4621], ["Bi", "4i", 0.3076, 0, 0.8647], ["Te", "4i", 0.1213, 0, 0.9554], ["Te", "4i", 0.2795, 0, 0.3391], ["Te", "4i", 0.4715, 0, 0.7029]], "relaxed_in": "r²SCAN+rVV10", "starting_structure": "a calculated one from the Open Quantum Materials Database"}, "values": {"sites": {"Bi1": {"Vzz_1e21_V_per_m2": -25.4, "asymmetry": 0.14, "Vzz_axis": "at 20° to its shortest bond (to Te)", "isotope": "209Bi", "quadrupole_coupling_size_MHz": 259, "highest_NQR_line_MHz": 43.1}, "Bi2": {"Vzz_1e21_V_per_m2": 5.29, "asymmetry": 0.15, "Vzz_axis": "at 60° to its shortest bond (to Te)", "isotope": "209Bi", "quadrupole_coupling_size_MHz": 54.0, "highest_NQR_line_MHz": 8.99}, "Te1": {"Vzz_1e21_V_per_m2": -10.5, "asymmetry": 0.34}, "Te2": {"Vzz_1e21_V_per_m2": 29.9, "asymmetry": 0.43}, "Te3": {"Vzz_1e21_V_per_m2": -16.2, "asymmetry": 0.41}}}, "ground_state": {"method": "r²SCAN+rVV10", "program": "dft", "energy_above_hull_meV_per_atom": 24, "magnetic_order": "none"}, "notes_on_the_results": {"notes": ["By Löwdin's projections, Bi1's p orbital along the axis of Vzz holds 0.94 electrons, and the two across it 0.87 each on average; Bi2's p orbital along the axis of Vzz holds 0.85 electrons, and the two across it 0.87 each on average. These counts move charge from anions to cations, so they compare only between sites with like neighbours, and to about 0.03 electron. In our tests an imbalance of under 0.2 electron followed the gradient poorly.", "The remaining notes are on the crystal's structure and ground state.", "The crystal lies 24 meV per atom above another structure of this formula, a measured one (COD 9012064) in space group R-3m."]}, "run_times": {"this_property": ["r²SCAN+rVV10 single point with electric field gradients (10 atoms, 120 k-points, 800 eV cutoff): 29 s on 16 vCPUs (AMD EPYC).", "r²SCAN+rVV10 single point (10 atoms, 120 k-points): 16 s on 16 vCPUs (AMD EPYC).", "Together these used 12 vCPU-minutes."]}}